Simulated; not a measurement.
{"formula": "NbFeB", "space_group": "Pnma", "property": "electric field gradients and quadrupole couplings", "method": {"name": "r²SCAN", "program": "dft", "known_error": "In our tests on 74 crystals, none a known magnet or with a U, 83 quadrupole couplings lay typically 10% from the measured ones, but small ones can be far off, and in four salts with nearly degenerate d orbitals Fe's Mössbauer splittings were mostly 1.6 to 3 times too large."}, "notes": ["The gradients are for atoms at rest. Vzz is the tensor's principal value of largest size. A coupling is the size of eQVzz/h, for the isotope's tabulated quadrupole moment Q (Stone, IAEA, INDC(NDS)-0833, 2021).", "The gradients are those of the magnetic state, whose order, uneven filling of the orbitals or slight distortion can give a site a gradient or an asymmetry that the structure's symmetry forbids. Where it makes a site's atoms differ, the largest is given. An NQR line leaves out the hyperfine field of that order, which would split it.", "The remaining notes are on the crystal's structure and ground state.", "r²SCAN puts the magnetic metals Cr, Fe and Co too low in energy beside many of their compounds, so one that has been made can seem unstable, most of all where that element is among its competing phases.", "r²SCAN can give a metal moments that are too large, or that the real one lacks, and can choose the wrong order."], "caution": "Some of these results are doubtful; see the notes after them.", "values": {"sites": {"Nb": {"Vzz_1e21_V_per_m2": 1.74, "asymmetry": 0.58, "isotope": "93Nb", "quadrupole_coupling_size_MHz": 13.5, "highest_NQR_line_MHz": 2.19}, "Fe": {"Vzz_1e21_V_per_m2": 1.59, "asymmetry": 0.53}, "B": {"Vzz_1e21_V_per_m2": 0.14, "asymmetry": 0.39, "Vzz_axis": "towards a neighbouring Fe", "isotope": "11B", "quadrupole_coupling_size_MHz": 0.133, "highest_NQR_line_MHz": 0.068}}}, "structure": {"cell": {"a": 5.954, "b": 3.215, "c": 7.062}, "sites": [["Nb", "4c", 0.0353, 0.25, 0.174], ["Fe", "4c", 0.137, 0.25, 0.5566], ["B", "4c", 0.2623, 0.25, 0.8696]], "relaxed_in": "r²SCAN", "starting_structure": "a calculated one from the Open Quantum Materials Database"}, "ground_state": {"method": "r²SCAN", "program": "dft", "energy_above_hull_meV_per_atom": 55, "magnetic_order": "ferromagnetic"}, "notes_on_the_results": {"notes": ["By Löwdin's projections, B's p orbital along the axis of Vzz holds 0.96 electrons, and the two across it 0.94 each on average. These counts move charge from anions to cations, so they compare only between sites with like neighbours, and to about 0.03 electron. In our tests an imbalance of under 0.2 electron followed the gradient poorly.", "At Nb and Fe, a coarser mesh of k-points may change the gradient by up to a quarter, or by 0.04 × 10²¹ V/m² where it is small."]}, "run_times": {"this_property": ["r²SCAN single point with electric field gradients, 2 runs (12 atoms, spin-polarised): 38 s (660 k-points) and 50 s (1,440 k-points) on 16 vCPUs.", "r²SCAN single point (12 atoms, 660 k-points, spin-polarised): 21 s on 16 vCPUs (AMD EPYC).", "Together these used 29 vCPU-minutes."]}}